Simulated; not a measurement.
{"formula": "Mg6Cu2Ag", "space_group": "Immm", "property": "optical response and colour of a metal", "method": {"name": "r²SCAN", "program": "dft", "known_error": "In our tests on 21 metals, its reflectance near 633 nm missed the measured one by 4 percentage points in the median, but by 19 to 28 in copper, TiN and AuAl₂, and in an earlier test by 38 in VN."}, "notes": ["The spectrum is that of independent particles, without local fields or spin–orbit coupling. The free electrons' damping isn't calculated, but taken as 0.1 eV. The transitions between bands are smeared by 0.1 eV, and their lifetimes, which would smooth peaks and dips, are left out.", "A reflectance is a flat surface's at normal incidence, and the colour is that of its mirror reflection in daylight. They and ε are means over polarisations. The film is free-standing and has that mean ε, and the sunlight is AM1.5G. The sphere is far smaller than the wavelength, and a value for a range is a mean over photon energy.", "r²SCAN puts the filled d bands of Cu too high, so any transitions from them begin too low, in a true metal by some tenths of an eV.", "The lowest plasmon is taken as the first energy at which ε₁ rises through zero with an ε₂ under 2, or under 5 if that zero is sharp. The strongest peak of energy loss can lie far higher. Over 8 eV ε₁ often grazes zero, so the plasmon can be many eV wide, and another zero could have counted. Its energy hasn't been tested against measurement."], "values": {"unscreened_plasma_energy_of_free_electrons_eV": 5.1, "least_unscreened_plasma_energy_over_polarisations_eV": 4.77, "polarisation_of_plasmon_and_onset": "along b", "lowest_plasmon_eV": 10.66, "interband_onset_eV": null, "reflectance_percent": {"450 nm": 82, "550 nm": 84, "633 nm": 84, "650 nm": 85}, "permittivity_at_633_nm": {"ε1": -25, "ε2": 13}, "interband_ε2": {"0.5 eV": 149, "0.75 eV": 109, "1 eV": 70, "1.25 eV": 41, "1.5 eV": 26, "2 eV": 12, "3 eV": 4.5, "5 eV": 1.8}, "plasmonic_quality_−ε1/ε2_at_633_nm": 1.9, "colour_CIELAB": {"L*": 93, "a*": 0, "b*": 1, "C*": 1}, "sunlight_absorbed_by_an_opaque_piece_percent": 16, "daylight_through_a_10_nm_film_percent": 25, "width_of_hyperbolic_range_eV": 0.0, "absorption_of_a_small_sphere_in_water_um2_per_um3": {"400 to 700 nm": 10, "700 to 1350 nm": 1.6}, "mean_interband_ε2_from_800_to_2500_nm": 74}, "structure": {"cell": {"a": 8.324, "b": 8.654, "c": 9.32}, "sites": [["Mg", "8l", 0, 0.2048, 0.1694], ["Mg", "8m", 0.3018, 0, 0.2487], ["Mg", "8n", 0.3143, 0.2825, 0], ["Cu", "4e", 0.1568, 0, 0], ["Cu", "4i", 0, 0, 0.3723], ["Ag", "2b", 0, 0.5, 0.5], ["Ag", "2d", 0.5, 0, 0.5]], "relaxed_in": "r²SCAN", "starting_structure": "a calculated one from the Alexandria database"}, "ground_state": {"method": "r²SCAN", "program": "dft", "energy_above_hull_meV_per_atom": 25, "magnetic_order": "none"}, "notes_on_the_results": {"notes": ["The free electrons' plasma energy is 5.10 eV (4.8 along a, 5.4 along b and 5.1 along c). The plasmon is given for light polarised along b, where the crystal conducts best. With the transitions between bands, the lowest plasmon lies at 10.66 eV, where that polarisation's ε₁ rises through zero and ε₂, with the free electrons' part, is 0.60.", "For light polarised along b, the ε₂ of the transitions between bands is already over 1 at 0.3 eV, the lowest energy that is looked at, so no onset is given. A clear window, in which it stays under 1 just above the plasmon, is looked for only where the plasmon lies under 5 eV.", "At 633 nm, depending on the polarisation, it reflects 81% along a, 84% along b and 88% along c, a contrast of 6 points by the unrounded values.", "The absorption of a small sphere of it in water has no strong, clear peak between 0.5 and 5 eV, but rises to 300 μm² per μm³ by 5 eV. The sphere's plasmon needs ε₁ near −3.5 and a small ε₂."]}, "run_times": {"this_property": ["r²SCAN single point with independent-particle optics (18 atoms, 192 k-points, 48-point k-mesh for the optics, 216 bands, k·p interpolation between the k-points): 31 s on 16 vCPUs (AMD EPYC)."]}}